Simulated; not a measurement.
{"formula": "Cs3NaAu2As2", "space_group": "Pm", "property": "refractive index and optical absorption", "method": {"name": "r²SCAN+rVV10 by independent particles, moved to HSE06's gap, without excitons, local fields, phonons or spin–orbit coupling", "program": "dft", "known_error": "In our tests on 54 crystals with direct gaps over 1.2 eV, it missed the refractive index measured below the gap by 3% on average, while Abbe numbers were about a quarter too high, and absorption near the edge was often only half the measured."}, "notes": ["If p, d or f levels of Au form a band edge, spin–orbit coupling mixes them, which can brighten a weak or forbidden transition, though not one that parity forbids, and can shrink the spread between polarisations.", "The onsets share the error of HSE06's gap. In our tests on 150 semiconductors to which it gave 1 to 4 eV, HSE06 missed the measured gap by 0.3 eV on average, and was up to about 1 eV too narrow in ionic ones."], "caution": "The crystal's structure or ground state is in some doubt; see the notes after the results.", "structure": {"cell": {"a": 6.683, "b": 6.296, "c": 6.574, "beta": 105.82}, "sites": [["Cs", "1a", 0, 0, 0], ["Cs", "1a", 0.3321, 0, 0.6408], ["Cs", "1b", 0.6546, 0.5, 0.9243], ["Na", "1b", 0.3821, 0.5, 0.3286], ["Au", "2c", 0.8077, 0.2426, 0.4486], ["As", "1a", 0.5489, 0, 0.2119], ["As", "1b", 0.0791, 0.5, 0.6318]], "relaxed_in": "r²SCAN+rVV10", "starting_structure": "a calculated one from the Open Quantum Materials Database"}, "values": {"refractive_index_at_long_wavelengths": 2.75, "electronic_permittivity": 7.57, "refractive_index_at_589_nm": 3.63, "refractive_index_at_589_nm_by_polarisation": {"at 32° from c": 2.78, "at 47° from a": 3.76, "along b": 4.2}, "birefringence_at_long_wavelengths": 0.524, "birefringence_at_589_nm": 1.426, "abbe_number": null, "onset_of_direct_absorption_at_1_per_μm_eV": 1.44, "onset_above_band_gap_eV": 0.13, "onset_of_direct_absorption_at_10_per_μm_eV": 2.07, "direct_absorption_at_589_nm_per_μm": 12, "efficiency_of_an_ideal_solar_cell_0.5_μm_thick_by_direct_absorption_percent": 29.0}, "ground_state": {"method": "r²SCAN+rVV10", "program": "dft", "energy_above_hull_meV_per_atom": 51, "magnetic_order": "none"}, "notes_on_the_results": {"notes": ["Every transition is moved up by 0.29 eV, which makes the least direct gap 1.37 eV, as in HSE06. The band gap in HSE06 is 1.31 eV, and without phonons nothing is absorbed between the two.", "The transition across r²SCAN+rVV10's least direct gap, at Γ, is weak: its Kane energy 2|p|²/m is 0.16 eV, as a mean over polarisations. The first transition at that point whose mean Kane energy is 1 eV or more lies 0.70 eV higher.", "Some polarisation reaches 1 per μm at 1.40 eV, and at 1.49 eV all of them do, a spread of 0.09 eV. The first polarisation lies at 25° from c and the last at 43° from a, 88° apart.", "Up to 8 eV, the mean ε₂, smoothed by 0.1 eV, has a peak of 9.1 at 3.3 eV.", "Light of 589 nm lies above the direct gap, so the index there is the real part of a complex one, which we haven't tested and which can change fast with the wavelength. The mean index doesn't rise from 656 nm to 486, where it is 3.35 and 3.22, so it has no Abbe number.", "Sunlight (AM1.5G) offers 35.7 mA/cm² above the band gap of 1.31 eV, of which a film 500 nm thick on a mirror, with no reflection at its front, absorbs 31.3 by direct transitions. With only the radiative loss of a perfect absorber with that gap, a film's efficiency would be 29.0%.", "Spin–orbit coupling, which is left out, narrows the band gap by 0.07 eV, but hardly changes the least direct one.", "The remaining notes are on the crystal's structure and ground state.", "At its size, the gap in r²SCAN+rVV10 is typically 20 to 40% too narrow, by our tests, and can be under half the real one."]}, "run_times": {"this_property": ["HSE06 single point with band energies (8 atoms, 64 k-points, bands at 2 k-points): 40 s on 16 vCPUs (Intel Xeon).", "r²SCAN+rVV10 single point with independent-particle optics (8 atoms, 72 k-points, 36-point k-mesh for the optics, 99 bands, k·p interpolation between the k-points): 79 s on 4 vCPUs (Intel Xeon).", "r²SCAN+rVV10 single point with independent-particle optics (8 atoms, 72 k-points, 1 k-point for the optics, 14 empty bands): 62 s on 4 vCPUs (Intel Xeon).", "Together these used 20 vCPU-minutes."]}}